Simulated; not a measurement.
{"title": "HF replacing OH on (*N)₂(*NH)Si(OH), with H₂O as the proton's relay, on β-Si₃N₄(0001) with 6.0 OH and 6.0 NH per nm²", "sort": "exchange of an end group", "process": "chemical etching, by neutral molecules or atoms in a vacuum, with no ions, light or solvent", "equation": "(*N)₂(*NH)Si(OH) + HF(g) + H₂O(g) → (*N)₂(*NH)SiF + H₂O(g) + H₂O(g)", "notation": "A star marks an atom that is bound to the rest of the solid, a dot a dangling bond, and (g) one molecule or atom in the gas.", "surface": "β-Si₃N₄(0001) with 6.0 OH and 6.0 NH per nm².", "molecules": ["HF, hydrogen fluoride", "H₂O, water"], "series": [{"series": "A molecule breaks one of a surface atom's bonds (the etchant: HF; the surface: β-Si₃N₄(0001) with 6.0 OH and 6.0 NH per nm²; the site: 1; the bond: to OH; the atom's end groups: (OH); the atom's bonds to the solid: 3)", "what_changes": "the proton's relay", "here": "H₂O"}, {"series": "A molecule breaks one of a surface atom's bonds (the etchant: HF; the proton's relay: H₂O; the atom's end groups: (OH); the atom's bonds to the solid: 3; the kind of bond: an end group's)", "what_changes": "the surface and its site", "here": "β-Si₃N₄(0001) with 6.0 OH and 6.0 NH per nm²; site 1; (*N)₂(*NH)Si(OH); bond to OH"}], "method": {"slab": "The slab was cut from the bulk crystal, with five atomic planes. Its lowest layers are held at the bulk's places, and their cut bonds are capped with H. Its top was annealed with the learned potential PET-MAD-S 1.6, and r²SCAN+rVV10 then chose among several forms. For this record DFT relaxed all but the 60 held atoms of the slab's 150 (Si₄₅N₆₀H₃₆O₉), in a periodic cell of 13.16 by 13.16 Å at 120° (1.50 nm²) that is 25 Å high. The cell's sides and the held atoms' places were set beforehand, with our DFT code, another plane-wave PAW code.", "dft": "Plane-wave PAW DFT in VASP 6.6.1, with a cutoff of 500 eV, the Γ point alone, Gaussian smearing of 0.01 eV and a dipole correction. Each gas is one molecule in a box, at the same cutoff. The PAW datasets are VASP's F_GW_new, H_GW, N_GW_new, O_GW_new and Si, whose projectors are applied in real space on slabs. Structures were converged on r²SCAN+rVV10's own forces, to 0.03 eV/Å unless a doubt says otherwise, by our optimiser, in which a learned potential only chooses the next point. Each energy is then a single point from a fresh start, with its total moment held at a whole number. Where a closed shell on a slab had orbitals that polarise easily, or a narrow gap, a start with opposed moments was tried too, and a triplet if that won, if the gap was narrow or, in r²SCAN+rVV10, if one atom had filled and empty levels close together. A molecule with a small gap was tried at other total moments. Other methods began from r²SCAN+rVV10's moments, and on a slab kept an open shell's total. The lowest state is given, and that search can miss a lower one. The values in HSE06-D3(BJ), rev-vdW-DF2 and RPBE are such single points on r²SCAN+rVV10's structures, and not those methods' own minima or saddles. RPBE has no dispersion term, so can put a state that dispersion binds, as it does a large adsorbed molecule, far too high. Short launches in RPBE start each run, seed its spins, and print the charges of r²SCAN+rVV10's orbitals, which they then hold still. Their energies and forces, of which VASP can warn, aren't used. HSE06's exact exchange is on VASP's coarser grid (PRECFOCK = Fast), which by an estimate puts about 1% of such cases off by 0.02 to 0.05 eV, or over 10% of a small value.", "search": "Paths were searched with the potential PET-MAD (PET-MAD-S 1.6, learned from r²SCAN without spin), with D3(BJ) added. From 1 choice of reacting atoms it relaxed 336 poses with the bonds half made, tried to climb from 52 of them to saddles, and drove the bonds from 78 other starts, and found 1 path. 3 of the lowest paths were then tried in DFT. A path, or another reaction altogether, may exist. Beside those counts, a second search from 37 new starts, with another learned potential, offered DFT two further paths. The lowest product was also sought by a second search, from new starts.", "zero_point_terms": "They are harmonic, from the vibrations of 12 atoms at and around the reacting bonds, with all the others held. DFT's are from central differences of 0.03 Å, which soften the turning of an X–H, so that a free H₂'s or HF's reads up to about 200i cm⁻¹. "}, "known_errors": ["Where 17 saddles from the same search were set against experiments, mostly for small molecules on silicon and metals, r²SCAN+rVV10's energy from the gas was off by 0.38 eV on average (70% of their mean size), and too low in 16. Against seven measured activation energies of eliminations from silanes, halodisilanes and germanes in the gas, r²SCAN+rVV10 with zero-point terms was off by 0.18 eV on average (8%), and missed our mark on the changes between like reactions (0.28 eV off, or about 100% of their mean size). On those molecules ωB97M-V (7%) and CCSD(T) (5%) met our marks. The highest step of one atom's removal didn't predict the measured activation energies of eight whole etches of Si and SiO₂, and missed our mark. Three of those, all by halogens or their atoms, had a stage for which no path to a stable product was found, and the other five were off by 0.8 eV on average (about 80%). These checks, and any counts of repeated searches, are from calculations in our DFT code, another code. The quickest 26 of 28 steps that were searched afresh in both codes had the same sort of outcome, though in one a search found only a part of the path. Their r²SCAN+rVV10 barriers and other energies differed by a mean 0.018 eV (under 2%), and by at most 0.05 eV but for two reaction energies (0.13 and 0.28 eV), whose searches probably found different products. The other 2 weren't compared.", "In a random 44 steps with a whole barrier, a harder search from another seed moved that by a mean 0.04 eV (3%), and lowered no highest saddle by over 0.05 eV, but in two it found only a barrier 0.3 or 0.5 eV (5 or 48%) higher. Of eight with a partial or stray path, it lowered one by 1.05 eV (75% of those barriers' mean). Of 11 with no barrier, it gave a saddle in one. ", "Energies are electronic ones, extrapolated to no smearing, with no zero-point, thermal or entropy terms and no spin–orbit coupling. They hold for this slab and coverage, and the slab's size wasn't varied for this case."], "reacting_bonds": {"mechanism_searched": "The reacting Si atom gains F, and the O atom from which it parts gains H. The proton goes by way of H₂O, which takes it and gives up one of its own.", "where_the_product's_search_began": "by a relay", "bonds_to_form": ["Si85–F151", "O153–H152", "O133–H154"], "bonds_to_break": ["F151–H152", "O153–H154", "Si85–O133"]}, "outcome": "No path for this step was found, so the barrier is unknown. The search ended thus: “It reacted in another way first.” The product is the lowest that a separate search with the potential found, relaxed by DFT.", "values": [{"quantity": "barrier", "definition": "No path was found.", "eV": null}, {"quantity": "adsorption energy", "definition": "The energy of the adsorbed complex less that of the reactants apart. It's negative where the gas binds, before it reacts. Only places near the reacting sites were searched.", "eV": {"r²SCAN+rVV10": -1.31, "HSE06-D3(BJ)": -1.17, "rev-vdW-DF2": -1.18, "RPBE": -0.58}, "agreement": "The slab's 3 methods with dispersion agree on the sign, and span 0.14 eV, or 11% of r²SCAN+rVV10's value. RPBE, without dispersion, has the same sign as r²SCAN+rVV10.", "zero_point_term_to_add_eV": {"r²SCAN+rVV10": 0.19}}, {"quantity": "reaction energy", "definition": "The energy of the products apart less that of the reactants apart. It's negative where the step releases energy.", "eV": {"r²SCAN+rVV10": -0.32, "HSE06-D3(BJ)": -0.26, "rev-vdW-DF2": -0.28, "RPBE": -0.41}, "agreement": "The slab's 3 methods with dispersion agree on the sign, and span 0.06 eV, or 19% of r²SCAN+rVV10's value. RPBE, without dispersion, has the same sign as r²SCAN+rVV10.", "zero_point_term_to_add_eV": {"r²SCAN+rVV10": 0.0}}], "states": {"about": "All of these are r²SCAN+rVV10's, unless a key names another method. An atom's number is its place in the cell, and a bonded neighbour is any atom within about 1.3 times the sum of the covalent radii, which at a saddle can be a mere contact. Energies count from the surface before the step, with any arriving gas far away. Stiff vibrations are the harmonic ones above 1300 cm⁻¹, of the atoms around the reacting bonds alone. A slab's gap and edges are those of the whole thin slab at its k-points, surface states and underside included, so they aren't the material's own. Where a molecule has no bound empty level, its LUMO is a state of its box. The dipole is the whole cell's, and is positive where its positive end is on top. Bader's charges are from VASP's smooth valence density, in basins that critic2 found, and in tests lay up to 0.23 e from those of our DFT code (about 6% of Si's, and 10% of H's). ", "in_order": [{"state": "the surface before the step", "is": "a minimum", "lengths_Å": {"Si85–O133": 1.63}, "stiff_vibrations_per_cm": [3405, 3608], "bonded_neighbours_Å": {"Si85": "O133 1.63, N99 1.72, N94 1.72, N79 1.74", "O133": "H136 0.97, Si85 1.63"}, "bader_charges_e": {"Si85": 3.13, "O133": -1.49}, "gap_eV": {"r²SCAN+rVV10": 4.63, "HSE06-D3(BJ)": 5.02}, "band_edges_from_the_vacuum_eV": {"r²SCAN+rVV10": {"highest_filled": -6.62, "lowest_empty": -1.99}, "HSE06-D3(BJ)": {"highest_filled": -7.26, "lowest_empty": -2.24}}, "dipole_e_Å": -1.22}, {"state": "the first arriving gas", "is": "a molecule of HF", "lengths_Å": {"F151–H152": 0.92}, "stiff_vibrations_per_cm": [4055], "bonded_neighbours_Å": {"F151": "H152 0.92", "H152": "F151 0.92"}, "bader_charges_e": {"F151": -0.77, "H152": 0.77}, "homo_lumo_gap_eV": {"r²SCAN+rVV10": 9.72, "HSE06-D3(BJ)": 10.73}}, {"state": "the second arriving gas", "is": "a molecule of H₂O", "lengths_Å": {"O153–H154": 0.96}, "stiff_vibrations_per_cm": [1629, 3778, 3882], "bonded_neighbours_Å": {"O153": "H154 0.96, H155 0.96", "H154": "O153 0.96"}, "bader_charges_e": {"O153": -1.25, "H154": 0.62}, "homo_lumo_gap_eV": {"r²SCAN+rVV10": 7.19, "HSE06-D3(BJ)": 7.95}}, {"state": "the adsorbed complex", "is": "a minimum off the path, the lowest that was found with the gas whole, which may lie at another site", "energy_eV": -1.31, "lengths_Å": {"O153–H152": 1.44, "F151–H152": 1.0, "O153–H154": 0.98, "F151–H149": 1.63, "H154–O133": 1.84}, "stiff_vibrations_per_cm": [1669, 2542, 3410, 3472, 3509, 3716], "bonded_neighbours_Å": {"O133": "H136 0.98, Si85 1.65", "H149": "O146 0.98", "F151": "H152 1.00", "H152": "F151 1.00", "O153": "H155 0.97, H154 0.98", "H154": "O153 0.98"}, "bader_charges_e": {"O133": -1.5, "H149": 0.72, "F151": -0.81, "H152": 0.76, "O153": -1.3, "H154": 0.68, "sum over the atoms from the gas": -0.01}, "gap_eV": {"r²SCAN+rVV10": 4.63, "HSE06-D3(BJ)": 5.03}, "dipole_e_Å": -1.17}, {"state": "the surface after the step", "is": "a minimum", "lengths_Å": {"Si85–F151": 1.6}, "stiff_vibrations_per_cm": [3398], "bonded_neighbours_Å": {"Si85": "F151 1.60, N99 1.71, N94 1.71, N79 1.72", "F151": "Si85 1.60"}, "bader_charges_e": {"Si85": 3.15, "F151": -0.86}, "gap_eV": {"r²SCAN+rVV10": 4.63, "HSE06-D3(BJ)": 4.99}, "band_edges_from_the_vacuum_eV": {"r²SCAN+rVV10": {"highest_filled": -6.57, "lowest_empty": -1.94}, "HSE06-D3(BJ)": {"highest_filled": -7.23, "lowest_empty": -2.23}}, "dipole_e_Å": -1.18}, {"state": "the first leaving gas", "is": "a molecule of H₂O", "lengths_Å": {"O133–H154": 0.96}, "stiff_vibrations_per_cm": [1636, 3786, 3890], "bonded_neighbours_Å": {"O133": "H136 0.96, H154 0.96", "H154": "O133 0.96"}, "bader_charges_e": {"O133": -1.25, "H154": 0.63}, "homo_lumo_gap_eV": {"r²SCAN+rVV10": 7.19, "HSE06-D3(BJ)": 7.96}}, {"state": "the second leaving gas", "is": "a molecule of H₂O", "lengths_Å": {"O153–H152": 0.96}, "stiff_vibrations_per_cm": [1629, 3777, 3882], "bonded_neighbours_Å": {"H152": "O153 0.96", "O153": "H152 0.96, H155 0.96"}, "bader_charges_e": {"H152": 0.61, "O153": -1.22}, "homo_lumo_gap_eV": {"r²SCAN+rVV10": 7.2, "HSE06-D3(BJ)": 7.95}}]}, "structures": {"about": "Positions in Å of the reacting groups and the atoms that hold them, with the vacuum along +z. The minima and saddles are r²SCAN+rVV10's. The slab is periodic in its plane, so two bonded atoms may be printed a cell apart.", "the surface before the step": "N79 1.94 1.38 11.55; Si85 1.54 2.22 13.01; N94 2.19 3.80 13.14; N99 -0.17 2.42 12.97; O133 2.07 1.39 14.32; H136 1.87 0.44 14.25", "the surface after the step": "N79 1.96 1.39 11.54; Si85 1.54 2.24 12.97; N94 2.19 3.81 13.14; N99 -0.16 2.41 12.98; F151 2.05 1.40 14.24"}, "notes_on_the_results": {"doubts": ["The crystal's own narrow channels run straight through the slab, to its held back. Its lowest empty level lies at its back."]}, "run_times": ["search for the step's paths with the learned potential PET-MAD and D3(BJ), 2 runs (155 atoms): 14,745 to 34,040 s each on 16 vCPUs (AMD EPYC).", "starts for a second search with the learned potential PET-MAD and D3(BJ), 2 runs (155 atoms): 441 to 592 s each on 8 vCPUs (AMD EPYC).", "searches for saddles and their ends with a learned potential, and not DFT, 2 runs (155 atoms): 288 to 290 s each on one shared H100.", "single points on a second search's paths with the learned potential PET-MAD and D3(BJ), 2 runs (155 atoms): 118 to 166 s each on 4 vCPUs (AMD EPYC, Intel Xeon).", "r²SCAN+rVV10 relaxation in VASP, with the learned potential PET-MAD choosing the steps, 14 runs (149 to 155 atoms): 357 to 1,305 s each on 32 vCPUs (AMD EPYC, Intel Xeon).", "r²SCAN+rVV10 single point in VASP, after a rough start in RPBE, 14 runs (149 to 155 atoms): 242 to 465 s each on 32 vCPUs (AMD EPYC, Intel Xeon).", "r²SCAN+rVV10 relaxation of a molecule in VASP, with the learned potential PET-MAD choosing the steps, 4 runs (2 to 3 atoms): 77 to 112 s each on 8 vCPUs (AMD EPYC, Intel Xeon).", "r²SCAN+rVV10 single point of a molecule in VASP, after a rough start in RPBE, 4 runs (2 to 3 atoms): 77 to 94 s each on 8 vCPUs (AMD EPYC, Intel Xeon).", "r²SCAN+rVV10 search for saddles and their ends in VASP, with the learned potential PET-MAD choosing the steps, 2 runs (155 atoms): 7,119 to 46,553 s each on 32 vCPUs (AMD EPYC, Intel Xeon).", "search for the lowest product with the learned potential PET-MAD and D3(BJ), 2 runs (152 to 155 atoms): 362 to 372 s each on 16 vCPUs (AMD EPYC).", "first guesses at the step's saddles with the learned potential PET-MAD and D3(BJ) (152 atoms): 409 s on 16 vCPUs (AMD EPYC).", "relaxations with a learned potential, and not DFT (149 atoms): 21 s on one shared H100.", "checks of the proposed structures with the learned potential PET-MAD and D3(BJ) (152 atoms): 71 s on 8 vCPUs (AMD EPYC).", "rev-vdW-DF2 single point of a molecule in VASP, after a rough start in RPBE, 4 runs (2 to 3 atoms): 29 to 38 s each on 8 vCPUs (AMD EPYC, Intel Xeon).", "RPBE single point of a molecule in VASP, after a rough start in RPBE, 4 runs (2 to 3 atoms): 16 to 20 s each on 8 vCPUs (AMD EPYC, Intel Xeon).", "HSE06-D3(BJ) single point of a molecule in VASP, after a rough start in RPBE, 4 runs (2 to 3 atoms): 24 to 30 s each on 8 vCPUs (AMD EPYC, Intel Xeon).", "rev-vdW-DF2 single point in VASP, after a rough start in RPBE, 4 runs (149 to 155 atoms): 166 to 417 s each on 16 vCPUs (AMD EPYC).", "RPBE single point in VASP, after a rough start in RPBE, 4 runs (149 to 155 atoms): 173 to 235 s each on 16 vCPUs (AMD EPYC).", "HSE06-D3(BJ) single point in VASP, after a rough start in RPBE, 4 runs (149 to 155 atoms): 389 to 922 s each on 32 vCPUs (AMD EPYC).", "r²SCAN+rVV10 force constants by finite differences in VASP, 4 runs (149 to 155 atoms): 3,226 to 8,294 s each on 32 vCPUs (AMD EPYC).", "r²SCAN+rVV10 force constants by finite differences in VASP, 4 runs (2 to 3 atoms): 263 to 425 s each on 8 vCPUs (AMD EPYC, Intel Xeon)."]}